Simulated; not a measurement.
{"property": "migration barrier of a dopant or an impurity", "host": "AlN", "host_structure": "wurtzite", "guest": "Zn", "defect": "interstitial Zn", "charge": 0, "unpaired_electrons": 0, "choice_of_charge": "A rough first look in r²SCAN tried the charges +2 and 0. This one was taken as the lowest of those over part of the gap. It needn't be the stable one at a given Fermi level.", "definition": "The highest point of the lowest path that was found on which the guest can travel without end in at least one direction, counted from the defect's lowest form (a form is a relaxed local minimum), at a fixed charge and spin. As for diffusion in equilibrium, the path needn't pass through that form, though a guest that starts there has to get out of it first. The guest may take a host atom's site while that atom stays beside it (within 3.3 Å for the lowest form, unless the path has a lower one, and about 4.7 Å on the way, or 0.3 Å more in the larger cell). It leaves out the energy to form the defect, and any trapping at others.", "method": "Plane-wave PAW DFT in our DFT code, on the host's r²SCAN lattice, with the supercell fixed and all atoms free. Forms were relaxed from many starts and joined by climbing-image elastic bands, in r²SCAN at 420 eV, in 96 sites with one mean-value k-point. The search then went on from its low forms and hops in 300 sites with the Γ point. In all it took 99 relaxations and 73 bands in r²SCAN. r²SCAN's barrier is from single points on the deciding structures, at 520 eV with one mean-value k-point. HSE06's adds to each of those the change from r²SCAN to HSE06 in the 96-site cell, where both relaxed the forms and the bands. HSE06 had no search of its own. The barrier has no spin polarisation. Single points at 420 eV, with the searches' k-points, then tested the lowest form and the highest saddle against r²SCAN's triplet and, if that lay under 2.5 eV above, against a start with opposite spins. Warnings about magnetism can come from those. There is no zero-point, thermal, spin–orbit or added dispersion term.", "known_errors": "Against measured barriers of interstitials, r²SCAN missed 13 in covalent semiconductors, mostly silicon, by 0.11 eV on average (at worst 0.75 too low); 5 of H, Li and He in TiO₂, SnO₂ and In₂O₃ by 0.42 eV on average (at worst 1.15 too low); and 10 loosely measured ones, most in nitrides, by 0.43 eV on average (at worst 1.15 too low). HSE06 did about as well. None was of a halogen or in HfO₂, ZrO₂ or Al₂O₃, and a measured barrier can include trapping or be along a harder direction. The search can miss a lower form or path. A second one, with other random starts and twice the effort, moved 3 of 97 barriers by over 0.1 eV. VASP, on the same structures, came within 0.02 eV of 18 r²SCAN barriers of closed-shell defects in hosts with a gap, on average, and 0.11 at worst.", "migration_barrier_eV": {"r2SCAN": 0.4, "HSE06": 0.41}, "r2SCAN_barrier_is_for_travel": "within the (0 0 1) plane", "directions": {"about": "These are r²SCAN's as relaxed, and those by extent count from form A. Directions and planes are in the conventional cell, and stand for their equivalents, which together may span more dimensions than one path does. All but the lowest had a lighter search, and so are upper bounds.", "r2SCAN_barriers_by_extent_of_travel_eV": {"within the (0 0 1) plane": 0.41, "in all three dimensions": 2.04}}, "path": {"about": "Structures and energies here are r²SCAN's as relaxed, before the final single points, and energies count from form A. A letter stands for all of a form's copies by symmetry, and a hop may be taken either way. Up to five of the lowest forms are listed, with those on the path. Other atoms than those named may lie well off their sites.", "forms": {"A": {"r2SCAN_energy_eV": 0.0, "is": "Zn between the sites. Nearest to the guest are 1 N at 1.92 Å, 2 N at 2.19 Å and 3 Al at 2.23 to 2.33 Å."}, "B": {"r2SCAN_energy_eV": 0.24, "is": "Zn 0.8 Å from a site of N, with a displaced N atom 1.8 Å from it. Nearest to the guest are 1 N at 1.79 Å and 1 Al at 2.11 Å."}, "C": {"r2SCAN_energy_eV": 1.21, "is": "Zn 0.7 Å from a site of N, with a displaced N atom 1.8 Å from it. Nearest to the guest are 1 N at 1.77 Å and 1 Al at 2.07 Å."}}, "hops": [{"hop": 1, "between": ["A", "A"], "largest_moves": "Zn by 0.9 Å, N by 0.8 Å and N by 0.8 Å", "r2SCAN_energies_along_it_eV": [0.0, 0.21, 0.41, 0.21, 0.0], "is_the_highest": true}, {"hop": 2, "between": ["A", "A"], "largest_moves": "Zn by 2.2 Å", "r2SCAN_energies_along_it_eV": [0.0, 0.15, 0.28, 0.26, 0.22, 0.0]}], "a_sequence_of_hops_that_repeats": [1, 2], "at_the_highest_saddle": "Nearest to the guest are 3 N at 1.98 to 2.12 Å and 6 Al at 2.28 to 2.45 Å."}, "r2SCAN_as_relaxed_by_sites_in_the_supercell_eV": {"96": 0.44, "300": 0.41, "96, for the larger cell's form and saddle": 0.42}, "structures": {"about": "The cells are the host's r²SCAN ones. The atoms are those within 4.5 Å of the guest, in Å from it, as r²SCAN relaxed them. The saddle needn't lie beside the lowest form.", "space_group": "P6_3mc (186)", "conventional_cell_ang": [[3.107, 0.0, 0.0], [-1.553, 2.69, 0.0], [0.0, 0.0, 4.978]], "supercell_ang": [[0.0, 0.0, 14.935], [15.533, 0.0, 0.0], [-7.767, 13.452, 0.0]], "lowest_form": ["Zn 0.00 0.00 0.00", "N 1.08 -0.62 1.46", "N -1.97 -0.66 0.69", "N -0.41 2.03 0.70", "Al 1.00 -0.58 -1.90", "Al -0.51 -1.70 1.51", "Al 1.21 1.29 1.51", "Al -1.95 -0.64 -1.34", "Al -0.41 2.01 -1.34", "Al -2.03 1.17 1.30", "N -0.55 -1.68 -2.11", "N 1.18 1.32 -2.11", "N -2.03 1.17 -1.92", "Al 2.68 -1.55 1.35", "N -0.46 -3.34 0.65", "N 2.67 2.07 0.65", "N 2.63 -1.52 -1.92", "Al -0.46 -3.34 -1.29", "Al 2.66 2.07 -1.29", "N -0.55 -1.61 3.34", "N 1.13 1.28 3.34", "Al 1.11 -0.64 3.59", "N -2.00 1.16 3.18", "Al -3.56 -1.54 1.24", "Al -0.45 3.86 1.24", "N -3.55 2.05 0.64", "N 2.64 -3.30 0.65", "N 4.18 -0.64 0.65", "N -3.55 -1.53 -1.85", "N -0.45 3.84 -1.85", "Al -0.53 -1.61 -3.94", "Al 1.13 1.26 -3.94", "Al -3.55 2.05 -1.27", "Al -2.05 -0.64 3.80", "Al -0.47 2.10 3.80", "Al 2.63 -3.30 -1.26", "Al 4.17 -0.63 -1.26", "Al -2.02 1.16 -3.81", "N 1.09 -0.63 -4.32"], "highest_saddle": ["Zn 0.00 0.00 0.00", "N -1.36 0.98 1.05", "N 0.17 -1.67 1.05", "N 1.73 1.00 0.71", "Al 0.18 -1.57 -1.65", "Al -1.27 0.94 -1.65", "Al -1.51 -0.87 1.52", "Al 1.69 0.98 -1.36", "Al 0.20 2.00 1.40", "Al 1.83 -0.83 1.40", "N -1.52 -0.88 -2.15", "N 0.23 2.02 -2.04", "N 1.87 -0.81 -2.04", "N -2.93 -1.69 0.64", "Al -2.94 -1.70 -1.29", "N -1.42 -0.82 3.34", "Al -2.93 1.91 1.28", "Al 0.19 -3.49 1.28", "N 3.30 -1.69 0.63", "N 0.19 3.70 0.63", "N 0.22 1.94 3.25", "N 1.79 -0.78 3.25", "N 0.19 -3.44 -1.87", "N -2.88 1.88 -1.87", "Al 0.20 3.71 -1.29", "Al 3.31 -1.69 -1.29", "Al 3.30 1.91 1.24", "Al 0.20 -1.71 3.73", "Al -1.38 1.03 3.73", "N 3.29 1.90 -1.86", "Al -1.43 -0.82 -3.97", "Al 1.77 1.02 3.78", "Al 0.22 1.95 -3.89", "Al 1.80 -0.78 -3.89"]}, "warnings_in_any_run_including_those_set_aside": {"cutoff_below_recommended": "The cutoff of 420 eV is below the recommended 500 eV.", "neb_end_point": "The last end point is at least 0.084 eV higher than another geometry on the same side of the energy maximum, so the barrier from this end point is underestimated.", "lost_moment": "An atom or the cell lost its initial magnetic moment."}, "run_times": ["a first look at one charge, with several r²SCAN relaxations side by side, in our DFT code (97 atoms): 103 s on 16 vCPUs (AMD EPYC).", "a stretch of the search, which is many r²SCAN relaxations and elastic bands, in our DFT code, 2 runs (97 to 301 atoms): 1,869 to 5,922 s each on 16 vCPUs (AMD EPYC).", "r²SCAN single point, in our DFT code, 2 runs (97 atoms): 14 to 16 s each on 16 vCPUs (AMD EPYC).", "r²SCAN single point, at the higher cutoff and on the finer mesh, in our DFT code, 3 runs (301 atoms): 45 to 49 s each on 16 vCPUs (AMD EPYC).", "relaxations in r²SCAN and then in HSE06, in our DFT code (97 atoms): 62 s on 16 vCPUs (AMD EPYC).", "elastic bands in r²SCAN and then in HSE06, with their ends' relaxations, in our DFT code, 2 runs (97 atoms): 260 to 280 s each on 16 vCPUs (AMD EPYC).", "HSE06 single point, in our DFT code (97 atoms): 40 s on 16 vCPUs (AMD EPYC).", "r²SCAN single points that test a closed shell against spin-polarised states, in our DFT code (301 atoms): 312 s on 16 vCPUs (AMD EPYC).", "r²SCAN and HSE06 single points that test a closed shell against spin-polarised states, in our DFT code, 2 runs (97 atoms): 234 to 283 s each on 16 vCPUs (AMD EPYC)."]}